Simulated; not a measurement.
{"formula": "RbK4CuAs2", "space_group": "P6_3/mmc", "property": "electric field gradients and quadrupole couplings", "method": {"name": "r²SCAN+rVV10", "program": "dft", "known_error": "In our tests on 74 crystals, 83 quadrupole couplings of various elements lay typically 10% from the measured ones, and within 25% four times in five, though small ones can be far off."}, "notes": ["The gradients are for atoms at rest. Vzz is the tensor's principal value of largest size. A coupling is the size of eQVzz/h, for the isotope's tabulated quadrupole moment Q (Stone, IAEA, INDC(NDS)-0833, 2021). A site's number counts its element's sites in the structure's order."], "caution": "The crystal's structure or ground state is in some doubt; see the notes after the results.", "structure": {"cell": {"a": 5.736, "c": 18.634}, "sites": [["Rb", "2c", "1/3", "2/3", 0.25], ["K", "4e", 0, 0, 0.145], ["K", "4f", "1/3", "2/3", 0.0494], ["Cu", "2d", "1/3", "2/3", 0.75], ["As", "4f", "1/3", "2/3", 0.6262]], "relaxed_in": "r²SCAN+rVV10", "starting_structure": "a calculated one, made by putting other elements into a structure from the Materials Project or the Crystallography Open Database and relaxing it with the learned potential PET-OMat"}, "values": {"sites": {"Rb": {"Vzz_1e21_V_per_m2": 3.22, "asymmetry": 0.0, "isotope": "87Rb", "quadrupole_coupling_size_MHz": 10.4, "highest_NQR_line_MHz": 5.19}, "K1": {"Vzz_1e21_V_per_m2": 4.38, "asymmetry": 0.0, "isotope": "39K", "quadrupole_coupling_size_MHz": 6.38, "highest_NQR_line_MHz": 3.19}, "K2": {"Vzz_1e21_V_per_m2": -0.65, "asymmetry": 0.0, "isotope": "39K", "quadrupole_coupling_size_MHz": 0.952, "highest_NQR_line_MHz": 0.476}, "Cu": {"Vzz_1e21_V_per_m2": -9.47, "asymmetry": 0.0, "Vzz_axis": "along c (towards a neighbouring As)", "isotope": "63Cu", "quadrupole_coupling_size_MHz": 50.4, "highest_NQR_line_MHz": 25.2}, "As": {"Vzz_1e21_V_per_m2": 0.51, "asymmetry": 0.0, "isotope": "75As", "quadrupole_coupling_size_MHz": 3.82, "highest_NQR_line_MHz": 1.91}}}, "ground_state": {"method": "r²SCAN+rVV10", "program": "dft", "energy_above_hull_meV_per_atom": 1, "magnetic_order": "none"}, "notes_on_the_results": {"notes": ["By Löwdin's projections, Cu's d orbitals hold 9.80 electrons, and dxy + dx²−y² − (dxz + dyz)/2 − dz² is +0.14, with z along the axis of Vzz. These counts move charge from anions to cations, so they compare only between sites with like neighbours, and to about 0.03 electron. A positive imbalance makes Vzz more positive, but uneven p orbitals, which aren't counted, often outweigh it.", "The remaining notes are on the crystal's structure and ground state.", "At its size, the gap in r²SCAN+rVV10 is typically 20 to 40% too narrow, by our tests, and can be under half the real one."]}, "run_times": {"this_property": ["r²SCAN+rVV10 single point with electric field gradients (16 atoms, 98 k-points): 31 s on 4 vCPUs (Intel Xeon).", "r²SCAN+rVV10 single point (16 atoms, 98 k-points): 40 s on 4 vCPUs (Intel Xeon).", "Together these used 4.7 vCPU-minutes."]}}